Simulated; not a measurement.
{"formula": "AlSiS", "space_group": "R-3m", "property": "effective masses", "method": {"name": "r²SCAN+rVV10 without spin–orbit coupling or phonons, as the bare bands' conductivity masses, averaged over each edge's carriers at 300 K", "program": "The DFT code and BoltzTraP2 26.3.1", "known_error": "In our tests against HSE06 with spin–orbit coupling, r²SCAN's mean masses were 8% off for the electrons of 12 semiconductors and 13% off for the holes of nine, which were mostly too light."}, "notes": ["A carrier's mass is the harmonic mean over directions.", "The distance to the next band is the least at one k-point, among the states within 0.1 eV of the edge.", "Values are capped at 50 mₑ. A heavier mass is only rough, and the interpolation's noise can make it far too light.", "Coordinates of k are in the reciprocal axes of the conventional cell."], "caution": "The crystal's structure or ground state is in some doubt; see the notes after the results.", "values": {"electron_mass_mₑ": 0.6, "electron_masses_by_direction_mₑ": {"in the ab plane": 0.55, "along c": 0.76}, "electron_density_of_states_mass_mₑ": 1.8, "effective_density_of_conduction_states_at_300_K_per_cm3": 6e+19, "conduction_bottom_at": "zone-boundary point k = (0, 0.5, 1)", "distance_to_the_next_conduction_band_eV": 0.32, "hole_mass_mₑ": 0.46, "hole_masses_by_direction_mₑ": {"in the ab plane": 0.3, "along c": "over 50"}, "hole_density_of_states_mass_mₑ": 1.8, "effective_density_of_valence_states_at_300_K_per_cm3": 5.9e+19, "valence_top_at": "Γ", "distance_to_the_next_valence_band_eV": 0.0}, "structure": {"cell": {"a": 3.698, "c": 32.563}, "sites": [["Al", "6c", 0, 0, 0.2544], ["Si", "6c", 0, 0, 0.1799], ["S", "6c", 0, 0, 0.3828]], "relaxed_in": "r²SCAN+rVV10", "starting_structure": "a calculated one from the Alexandria database"}, "ground_state": {"method": "r²SCAN+rVV10", "program": "dft", "energy_above_hull_meV_per_atom": 24, "magnetic_order": "none"}, "notes_on_the_results": {"notes": ["Holes, whose edge lies at Γ: 0.30 mₑ in the ab plane and over 38000 along c, with a harmonic mean of 0.46. Their density-of-states mass, with all bands and valleys, is 1.77 mₑ. Two bands meet at the edge.", "The remaining notes are on the crystal's structure and ground state.", "At its size, the gap in r²SCAN+rVV10 is typically 20 to 40% too narrow, by our tests, and can be under half the real one."]}, "run_times": {"this_property": ["r²SCAN+rVV10 single point with band energies, 3 runs (6 atoms, 100 k-points): from 4 s (bands at 49 k-points) to 8 s (bands at 173 k-points) on 4 vCPUs (AMD EPYC), summing to 16 s.", "r²SCAN+rVV10 single point with band energies, 4 runs (6 atoms, 100 k-points): from 5 s to 7 s (both of those: bands at 320 k-points) on 16 vCPUs (AMD EPYC), summing to 26 s.", "BoltzTraP2, band interpolation and Boltzmann transport (6 atoms, 5 bands, 681 irreducible k-points): 30 s on 4 vCPUs (AMD EPYC).", "Together these used 10 vCPU-minutes."]}}